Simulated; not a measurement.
{"formula": "Ca4YAu5", "space_group": "P4/mmm", "property": "Mössbauer parameters", "of": {"nucleus": "197Au"}, "method": {"name": "r²SCAN", "program": "dft", "known_error": "Those of linear gold(I) were 11 to 38% too small, and those of square-planar gold(III) up to 1.9 mm/s off, most of all where the measured one is near zero."}, "notes": ["Spin–orbit coupling is left out, which can move the gradients at and beside Au. In our tests it moved some heavy elements' by next to nothing, and Bi's in Bi₂Se₃ by over half.", "The line was fitted to shifts from −1.47 to +2.45 mm/s, so one outside that range may be further off."], "caution": "Some of these results are doubtful; see the notes after them.", "values": {"sites": {"Au1": {"isomer_shift_mm_per_s": null, "quadrupole_splitting_mm_per_s": 0.12}, "Au2": {"isomer_shift_mm_per_s": null, "quadrupole_splitting_mm_per_s": -0.35, "Vzz_1e21_V_per_m2": -3.32, "asymmetry": 0, "Vzz_axis": "along c (towards a neighbouring Au)"}, "Au3": {"isomer_shift_mm_per_s": null, "quadrupole_splitting_mm_per_s": 0.19, "Vzz_1e21_V_per_m2": 1.83, "asymmetry": 0, "Vzz_axis": "along c"}}}, "structure": {"cell": {"a": 3.604, "c": 18.037}, "sites": [["Ca", "2g", 0, 0, 0.1998], ["Ca", "2g", 0, 0, 0.4001], ["Y", "1a", 0, 0, 0], ["Au", "1d", 0.5, 0.5, 0.5], ["Au", "2h", 0.5, 0.5, 0.0921], ["Au", "2h", 0.5, 0.5, 0.3007]], "relaxed_in": "r²SCAN", "starting_structure": "a calculated one from the Alexandria database"}, "ground_state": {"method": "r²SCAN", "program": "dft", "energy_above_hull_meV_per_atom": 35, "magnetic_order": "none"}, "notes_on_the_results": {"notes": ["The parameters are for atoms at rest. Velocities are for the γ ray of 77.3 keV. The splitting has the sign of eQVzz, for the ground level's tabulated quadrupole moment Q of +547 mb (Stone, IAEA, INDC(NDS)-0833, 2021). A site's number counts its element's sites in the structure's order.", "At Au1 the isomer shift comes out as +6.52 mm/s.", "At Au1, a coarser mesh of k-points changes the quadrupole splitting by 0.04 mm/s.", "So its gradient, in 10²¹ V/m², isn't given as a value: Vzz = +1.13 along c and η = 0.", "At Au2 the isomer shift comes out as +6.21 mm/s.", "At Au2, a coarser mesh of k-points changes the quadrupole splitting by 0.03 mm/s.", "At Au3 the isomer shift comes out as +6.57 mm/s.", "At Au3, a coarser mesh of k-points changes the quadrupole splitting by 0.04 mm/s.", "By Löwdin's projections in the DFT code, Au1's d orbitals hold 9.71 electrons, and dxy + dx²−y² − (dxz + dyz)/2 − dz² is 0.00, with z along the axis of Vzz; Au2's d orbitals hold 9.64 electrons, and dxy + dx²−y² − (dxz + dyz)/2 − dz² is −0.01, with z along the axis of Vzz; Au3's d orbitals hold 9.71 electrons, and dxy + dx²−y² − (dxz + dyz)/2 − dz² is 0.00, with z along the axis of Vzz. These counts move charge from anions to cations, so they compare only between sites with like neighbours, and to about 0.03 electron. A positive imbalance makes Vzz more positive, but uneven p orbitals, which aren't counted, often outweigh it.", "The isomer shift is against a source in Pt, from the density at the nucleus by a straight line that is fitted to the measured shifts of 12 sites. It misses those by nearly a fifth of their range, so the shift isn't given as a value."]}, "run_times": {"this_property": ["r²SCAN single point with electric field gradients (10 atoms, 1,734 k-points): 66 s on 4 vCPUs (Intel Xeon).", "r²SCAN single point with electric field gradients on a coarser k-mesh as a check (10 atoms, 784 k-points): 95 s on 4 vCPUs (Intel Xeon).", "r²SCAN single point (10 atoms, 392 k-points): 31 s on 4 vCPUs (AMD EPYC).", "Together these used 13 vCPU-minutes."]}}